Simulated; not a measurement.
{"formula": "PbCO3", "space_group": "Pnma", "property": "point defect", "of": {"defect": "interstitial Pb"}, "method": {"name": "HSE06 supercell at one k-point, with the atoms held where r²SCAN left them after a search in PBEsol, and corrected for its size", "program": "VASP 6.6.1, with our DFT code for the band gap and the permittivities, and pydefect 0.10.1 for the correction"}, "notes": ["Charges from +4 to 0 were calculated, in a supercell of 80 atoms whose images lie 10.5 Å apart. There, at one mean-value k-point, away from Γ, VASP relaxed twelve defect structures with PBEsol, and then, with r²SCAN, the best at each charge that the defect held. A relaxation stops, often at its first step in the second functional, once it is predicted to gain under 4 meV more in the first or 8 meV in the second, and that gain is counted. One that runs out of steps may have up to 50 meV left. The size correction (after Kumagai and Oba) uses a static permittivity of 20 to 34 by axis.", "Only its likeliest places were calculated, so a lower one may have been missed. Only the nearest neighbours are listed, so longer bonds may be left out.", "The remaining notes are on the crystal's structure and ground state.", "The gap in r²SCAN is typically 20 to 30% too narrow, by our tests.", "With spin–orbit coupling a gap in r²SCAN is usually too narrow, so it needn't be nearer the real one than the gap without."], "caution": "Some of these results are doubtful; see the notes after them.", "structure": {"cell": {"a": 6.094, "b": 5.189, "c": 8.529}, "sites": [["Pb", "4c", 0.2459, 0.25, 0.0831], ["C", "4c", 0.0886, 0.25, 0.7397], ["O", "4c", 0.097, 0.25, 0.5888], ["O", "8d", 0.0906, 0.0351, 0.8155]], "relaxed_in": "r²SCAN", "starting_structure": "a calculated one from the Materials Project"}, "values": {"host_band_gap_eV": 4.63, "stable_charges": [4, 2, 0], "further_charges_may_be_stable": true, "transition_levels": [{"charges": "+4/+2", "above_valence_band_eV": 0.33, "below_conduction_band_eV": 4.29}, {"charges": "+2/0", "above_valence_band_eV": 3.33, "below_conduction_band_eV": 1.3}]}, "ground_state": {"method": "r²SCAN", "program": "our DFT code", "energy_above_hull_meV_per_atom": 0, "magnetic_order": "none"}, "notes_on_the_results": {"notes": ["VASP then ran HSE06 on five of the defect's structures and on the perfect cell, with the atoms held. Those are the states that were stable in r²SCAN or might become so, and the hybrid hasn't tested any other charge. The valence-band top is the perfect cell's highest level, moved by r²SCAN's step from its k-point to the true top, and the gap of 4.6 eV is HSE06's by our DFT code. These values leave out spin–orbit coupling, which narrows the ground state's gap by 0.27 eV.", "As the Fermi level rises through the gap, the defect's charge goes from +4 to +2, then 0. (+4/+2) lies 0.33 eV above the valence-band top and 4.29 eV below the conduction-band bottom. It takes more than one electron at once, but there the charge +3 lies 0.05 eV higher, so near that a negative U isn't shown. (+2/0) lies 3.33 eV above the valence-band top and 1.30 eV below the conduction-band bottom. It takes more than one electron at once (negative U), and there the charge +1 lies 0.17 eV higher. No negative state was found to be stable in the gap.", "Counting from the valence-band top, the study from r²SCAN's energies, in the same gap, has (+4/+2) at 0.34 eV; (+2/0) at 3.21 eV.", "At a charge of +2, it has 7 O at 2.33 to 2.82 Å. At a charge of 0, it has 4 O at 2.40 to 2.65 Å and 1 Pb at 2.92 Å, and one Pb atom has moved 1.5 Å away from it. At a charge of +4, it has 6 O at 2.12 to 2.41 Å, and 2 Pb atoms have moved 0.6 to 0.7 Å away from it.", "No run was made at a negative charge, since the search stops where PBEsol shows no level of the defect's own for more electrons, so such a state isn't ruled out. Not every starting structure settled in the search for a distortion that traps an electron at a charge of +4, so a lower state at a charge of +3 may have been missed.", "In the study in r²SCAN, the last hole at a charge of +4 is bound hardly more deeply, if at all, than one that traps itself in the perfect crystal, which gains 0.83 eV with its self-interaction avoided. So it may belong or pass to the host, and that charge may not be stable. In such a compound of Pb, HSE06's gap may be too wide as well as too narrow, and the levels' depths err with it.", "The remaining notes are on the crystal's structure and ground state.", "The crystal's relaxation began in space group P2_1/c with 20 atoms in the primitive cell, and ended within 0.03 Å of the higher symmetry of space group Pnma."], "on_the_method": {"known_error": "This sort of defect wasn't checked systematically, but donors' levels deeper than 0.1 eV were 0.3 eV from measured ones on average, and anion vacancies' 0.5 eV."}}, "run_times": {"this_property": ["Our DFT code, r²SCAN single point, 2 runs (20 atoms): 13 s (36 k-points) and 24 s (144 k-points) on 4 vCPUs (AMD EPYC).", "Our DFT code, HSE06 single point with band energies (20 atoms, 24 k-points, bands at 1 k-point): 44 s on 16 vCPUs (AMD EPYC).", "Our DFT code, r²SCAN single point with band energies (20 atoms, 90 k-points, bands at 4 k-points): 19 s on 4 vCPUs (AMD EPYC).", "Our DFT code, r²SCAN DFPT Γ-point phonons, permittivity and Born charges with their ground state (20 atoms, 36 k-points, further k-points of its own for the field's response): 36 s on 16 vCPUs (AMD EPYC).", "pydefect, finite-size charge corrections, 26 runs: 1 to 3 s each on 4 vCPUs, summing to 56 s.", "Its runs, timed or not, include those on the perfect crystal, and the semilocal search for the defect's structures."]}}